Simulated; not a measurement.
{"material": "amorphous Si₀.₈Hf₀.₂O₂ on InAs", "family": "amorphous insulators on silicon, germanium and other cubic channels", "design": {"channel": "InAs", "host": "Si", "guest": "Hf", "share": 0.2, "nitrogen": 0}, "what": "one periodic stack of amorphous Si₀.₈Hf₀.₂O₂ and InAs(001), with two interfaces", "formula": "Hf11In48As40O122Si44", "method": "A stack is periodic, with two abrupt interfaces on InAs(001), and has no native oxide, interlayer, hydrogen or fixed charge. Both of the channel's faces end in In. The insulator has just enough extra anions to take the electrons of the faces' cut bonds. The insulator was melted and quenched between the faces by the learned potential PET-MAD, with every mass set to 25 u, under restraints that keep the channel whole, its back bonds free of anions, the anions apart and the film unpolarised. Then r²SCAN relaxed it for up to about eight steps at one k-point, with the channel's inner planes held, and lined up the two sides by the potentials at their atoms. The insulator's edges are medians over 6 cells of the glass alone, which PET-MAD quenched and r²SCAN relaxed. They are from PBE0 with 1/ε∞ of exact exchange, in one snapshot of PET-MAD's zero-point and 300 K vibrations. The channel's edges are HSE06's at r²SCAN's lattice, with the valence edge raised as spin–orbit coupling raises r²SCAN's. The code is our DFT code, but for the channel's lattice and spin–orbit shift and the glass's ε∞, which are VASP's.", "check_against_measurements": {"summary": "This method failed its check, against internal photoemission from one group on 12 channels and photoemission from seven groups on silicon. Between channels, a change in the insulator's conduction edge over the channel's valence edge was 0.68 eV off (root mean square), where 0.5 was allowed and predicting no change gives 0.70. A change of insulator was 0.69 eV off for electrons, against 0.64, and 0.87 for holes, against 0.92. Without silica, both were about twice as far off as predicting no change. Against internal photoemission, the conduction edges of insulators other than silica lay 0.5 eV too low on silicon, on average, and 0.5 eV too high on germanium. Barriers for holes were 0.7 eV too high on average, and Al₂O₃'s and HfO₂'s on silicon 0.9 to 2.3 eV too high. Nine of the alloy channels weren't compared, SiGe among them. The channel's gap, which the barrier for electrons subtracts, is unchecked, as are the density, the permittivity and the bonds.", "properties": {}}, "caveats": ["The potential feels no long-range field, and it sets where the ions near the interface end up, and so the interface's dipole. Melting eight pairs again in r²SCAN moved their mean barriers by up to 0.7 eV, and the standard errors leave that out.", "A stack has a gap if r²SCAN gives it over 0.3 eV at its one k-point. The others are averaged in, and the mean is unsound if they are the majority.", "By our own rule, a cell is partly crystallised if its cations' strongest Bragg peak is over half a perfect crystal's. Glassy ones have 0.15 to 0.4 of it, and some lie between.", "The hybrid's gaps of these glasses can miss those of real films by about 2 eV either way. Silica's is 9.9 eV against a measured 8.9 (Afanas'ev and Stesmans, 2000)."], "this_stack": {"electron_barrier_ev": 4.687, "hole_barrier_ev": 4.033, "r2scan_gap_at_one_k_point_ev": 1.237}, "mean_of_all_stacks": {"electron_barrier_ev": 4.952, "hole_barrier_ev": 3.768, "percent_with_a_gap": 100.0}, "partly_crystallised": false, "strongest_bragg_peak_of_the_cations": 0.192, "mean_atom_of_the_channel_faces": {"bonds_to_insulator_anions": 2.312, "bonds_to_insulator_cations": 0.125, "bonds_along_the_face": 0.0, "share_with_under_four_bonds": 0.0}, "largest_force_left_ev_angstrom": 0.033, "quench_ps": 13.8, "structure_from_learned_potential": {"lattice_angstrom": [[12.219, 0.0, 0.0], [0.0, 12.219, 0.0], [0.0, 0.0, 34.188]], "sites_fractional": [["In", 0.0698, 0.0383, 0.4455], ["In", 0.2531, 0.2742, 0.4417], ["In", 0.0076, 0.556, 0.4538], ["In", 0.2183, 0.7299, 0.4461], ["In", 0.5092, 0.0008, 0.4421], ["In", 0.7386, 0.2156, 0.4466], ["In", 0.4968, 0.4986, 0.4531], ["In", 0.7683, 0.7586, 0.433], ["As", 0.1096, 0.3878, 0.4034], ["As", 0.3832, 0.1371, 0.4021], ["As", 0.1417, 0.8837, 0.3985], ["As", 0.3755, 0.6251, 0.4037], ["As", 0.6255, 0.3701, 0.4081], ["As", 0.8931, 0.1224, 0.405], ["As", 0.6296, 0.8843, 0.3962], ["As", 0.8896, 0.6234, 0.3958], ["In", 0.0036, 0.2549, 0.3574], ["In", 0.2627, 0.0109, 0.3555], ["In", 0.0097, 0.7606, 0.3553], ["In", 0.2499, 0.4992, 0.3593], ["In", 0.5063, 0.2573, 0.3568], ["In", 0.7621, 0.0096, 0.3563], ["In", 0.4979, 0.7474, 0.3581], ["In", 0.7481, 0.4956, 0.3587], ["As", 0.125, 0.125, 0.3127], ["As", 0.375, 0.375, 0.3127], ["As", 0.125, 0.625, 0.3127], ["As", 0.375, 0.875, 0.3127], ["As", 0.625, 0.125, 0.3127], ["As", 0.875, 0.375, 0.3127], ["As", 0.625, 0.625, 0.3127], ["As", 0.875, 0.875, 0.3127], ["In", 0.0, 0.0, 0.268], ["In", 0.25, 0.25, 0.268], ["In", 0.0, 0.5, 0.268], ["In", 0.25, 0.75, 0.268], ["In", 0.5, 0.0, 0.268], ["In", 0.75, 0.25, 0.268], ["In", 0.5, 0.5, 0.268], ["In", 0.75, 0.75, 0.268], ["As", 0.125, 0.375, 0.2234], ["As", 0.375, 0.125, 0.2234], ["As", 0.125, 0.875, 0.2234], ["As", 0.375, 0.625, 0.2234], ["As", 0.625, 0.375, 0.2234], ["As", 0.875, 0.125, 0.2234], ["As", 0.625, 0.875, 0.2234], ["As", 0.875, 0.625, 0.2234], ["In", 0.0, 0.25, 0.1787], ["In", 0.25, 0.0, 0.1787], ["In", 0.0, 0.75, 0.1787], ["In", 0.25, 0.5, 0.1787], ["In", 0.5, 0.25, 0.1787], ["In", 0.75, 0.0, 0.1787], ["In", 0.5, 0.75, 0.1787], ["In", 0.75, 0.5, 0.1787], ["As", 0.125, 0.125, 0.134], ["As", 0.375, 0.375, 0.134], ["As", 0.125, 0.625, 0.134], ["As", 0.375, 0.875, 0.134], ["As", 0.625, 0.125, 0.134], ["As", 0.875, 0.375, 0.134], ["As", 0.625, 0.625, 0.134], ["As", 0.875, 0.875, 0.134], ["In", 0.0007, 0.0037, 0.0906], ["In", 0.2411, 0.2594, 0.0883], ["In", 0.0026, 0.4972, 0.0893], ["In", 0.2548, 0.7468, 0.0915], ["In", 0.4955, 0.0046, 0.0891], ["In", 0.7439, 0.2557, 0.0903], ["In", 0.4901, 0.5078, 0.0895], ["In", 0.7466, 0.7532, 0.0928], ["As", 0.1124, 0.3705, 0.0398], ["As", 0.3674, 0.1317, 0.0437], ["As", 0.139, 0.882, 0.0498], ["As", 0.3678, 0.6288, 0.0414], ["As", 0.6088, 0.3762, 0.046], ["As", 0.8814, 0.1391, 0.0491], ["As", 0.619, 0.8671, 0.0475], ["As", 0.8836, 0.6435, 0.0511], ["In", 0.9803, 0.241, 0.9889], ["In", 0.2775, 0.9783, 0.0017], ["In", 0.0046, 0.778, 0.0061], ["In", 0.2085, 0.5276, 0.0001], ["In", 0.5019, 0.2371, 0.9983], ["In", 0.7403, 0.0135, 0.0159], ["In", 0.509, 0.7423, 0.9974], ["In", 0.7503, 0.5109, 0.0179], ["Si", 0.4509, 0.9147, 0.6622], ["O", 0.6785, 0.1101, 0.8793], ["O", 0.2771, 0.2612, 0.6974], ["O", 0.4087, 0.21, 0.6106], ["Si", 0.8103, 0.3896, 0.9415], ["O", 0.8629, 0.2576, 0.7862], ["O", 0.1814, 0.562, 0.4611], ["O", 0.6554, 0.7839, 0.514], ["O", 0.2878, 0.5711, 0.8744], ["O", 0.0507, 0.5724, 0.8249], ["O", 0.5932, 0.5819, 0.7936], ["O", 0.9431, 0.1599, 0.5692], ["Si", 0.7877, 0.2741, 0.7469], ["O", 0.0671, 0.1898, 0.7874], ["O", 0.9626, 0.4753, 0.5018], ["O", 0.4079, 0.958, 0.4899], ["O", 0.0506, 0.7341, 0.4701], ["Si", 0.7256, 0.2914, 0.5342], ["Si", 0.0457, 0.4682, 0.5385], ["O", 0.9071, 0.979, 0.8991], ["O", 0.2366, 0.08, 0.6206], ["Hf", 0.0389, 0.1166, 0.714], ["Hf", 0.3141, 0.0914, 0.5186], ["Hf", 0.096, 0.7341, 0.5806], ["O", 0.4921, 0.7728, 0.9257], ["O", 0.7756, 0.0229, 0.9554], ["O", 0.6009, 0.6253, 0.7076], ["Si", 0.2638, 0.9573, 0.6022], ["Si", 0.9391, 0.5703, 0.72], ["O", 0.5632, 0.3654, 0.6036], ["Si", 0.3007, 0.7041, 0.7627], ["O", 0.4402, 0.202, 0.7368], ["O", 0.6594, 0.6635, 0.9018], ["Hf", 0.1547, 0.6507, 0.8604], ["Si", 0.9784, 0.823, 0.4941], ["O", 0.2163, 0.6391, 0.7924], ["Si", 0.9, 0.9611, 0.8528], ["O", 0.3451, 0.9251, 0.903], ["O", 0.2496, 0.6785, 0.5842], ["Si", 0.8889, 0.98, 0.644], ["O", 0.4628, 0.1509, 0.5188], ["O", 0.981, 0.0899, 0.962], ["Si", 0.5187, 0.2647, 0.6289], ["O", 0.3936, 0.4259, 0.7248], ["Hf", 0.6782, 0.5398, 0.7473], ["O", 0.6283, 0.1263, 0.9944], ["Si", 0.9393, 0.1479, 0.7919], ["Si", 0.6675, 0.0486, 0.7429], ["O", 0.7313, 0.9686, 0.7729], ["O", 0.0114, 0.3694, 0.5681], ["O", 0.1593, 0.0004, 0.8756], ["O", 0.4226, 0.5829, 0.6692], ["O", 0.1676, 0.4285, 0.5215], ["Si", 0.3478, 0.5149, 0.9117], ["O", 0.4731, 0.767, 0.4745], ["O", 0.6628, 0.1773, 0.5465], ["O", 0.4277, 0.9026, 0.9763], ["O", 0.2844, 0.2548, 0.8459], ["Si", 0.4023, 0.2997, 0.7085], ["O", 0.0507, 0.7103, 0.8999], ["Si", 0.6518, 0.0476, 0.6511], ["O", 0.5835, 0.6907, 0.6341], ["O", 0.6337, 0.7866, 0.7958], ["O", 0.7902, 0.8949, 0.8399], ["O", 0.061, 0.3113, 0.9431], ["Si", 0.5287, 0.6749, 0.8946], ["Si", 0.7109, 0.6072, 0.94], ["O", 0.6268, 0.0942, 0.4747], ["O", 0.9222, 0.3034, 0.6329], ["O", 0.5854, 0.9567, 0.8348], ["O", 0.9349, 0.4668, 0.6888], ["O", 0.8796, 0.8674, 0.6685], ["O", 0.3188, 0.5892, 0.5174], ["O", 0.1493, 0.0064, 0.7245], ["O", 0.0743, 0.2963, 0.6871], ["O", 0.9101, 0.0805, 0.8308], ["O", 0.1688, 0.424, 0.7878], ["O", 0.2946, 0.6223, 0.7256], ["O", 0.7707, 0.0307, 0.6314], ["Si", 0.9076, 0.742, 0.6558], ["Si", 0.6859, 0.9016, 0.8106], ["O", 0.2549, 0.199, 0.5565], ["O", 0.7773, 0.2649, 0.9349], ["Si", 0.5679, 0.0456, 0.8687], ["O", 0.5426, 0.579, 0.5081], ["O", 0.7941, 0.9547, 0.5391], ["O", 0.056, 0.5844, 0.5597], ["O", 0.0702, 0.6292, 0.982], ["O", 0.1867, 0.9593, 0.9531], ["O", 0.3391, 0.4096, 0.4733], ["O", 0.2103, 0.2951, 0.6252], ["O", 0.5428, 0.0301, 0.7568], ["Si", 0.0335, 0.3787, 0.9047], ["O", 0.2962, 0.5576, 0.9521], ["O", 0.0032, 0.8871, 0.8401], ["Si", 0.6933, 0.6996, 0.608], ["Hf", 0.3791, 0.2301, 0.8929], ["O", 0.4817, 0.3116, 0.6717], ["Si", 0.6834, 0.8824, 0.545], ["O", 0.2858, 0.1273, 0.9212], ["Si", 0.9214, 0.2851, 0.5844], ["O", 0.8332, 0.5741, 0.7482], ["O", 0.3318, 0.0279, 0.7631], ["O", 0.7036, 0.174, 0.7474], ["O", 0.4702, 0.1285, 0.8608], ["Hf", 0.9919, 0.6005, 0.9323], ["O", 0.9294, 0.0754, 0.7522], ["O", 0.6358, 0.385, 0.5253], ["O", 0.2595, 0.8111, 0.4954], ["O", 0.471, 0.7975, 0.6848], ["O", 0.5167, 0.2243, 0.937], ["O", 0.8026, 0.2653, 0.4972], ["O", 0.6445, 0.6343, 0.9807], ["O", 0.6777, 0.0239, 0.6971], ["O", 0.8602, 0.4011, 0.9857], ["Si", 0.4512, 0.9014, 0.929], ["Si", 0.537, 0.6979, 0.8046], ["O", 0.2545, 0.8242, 0.7516], ["O", 0.9508, 0.9515, 0.6043], ["O", 0.8767, 0.268, 0.7094], ["O", 0.3172, 0.981, 0.5593], ["Si", 0.252, 0.496, 0.4946], ["O", 0.2003, 0.1283, 0.4738], ["O", 0.5474, 0.9839, 0.9132], ["O", 0.8375, 0.6383, 0.9453], ["O", 0.8573, 0.8227, 0.4769], ["O", 0.9617, 0.0662, 0.6694], ["Si", 0.1175, 0.5456, 0.7855], ["O", 0.015, 0.9596, 0.4958], ["Si", 0.5848, 0.0991, 0.5213], ["O", 0.6936, 0.8184, 0.5863], ["O", 0.6895, 0.5965, 0.5787], ["Si", 0.2239, 0.9526, 0.7589], ["O", 0.3576, 0.3839, 0.9104], ["O", 0.9219, 0.8768, 0.9695], ["O", 0.0105, 0.7248, 0.6281], ["O", 0.588, 0.9757, 0.5404], ["O", 0.0506, 0.5604, 0.7453], ["O", 0.7066, 0.4723, 0.9374], ["O", 0.2328, 0.4621, 0.6761], ["Si", 0.9067, 0.9918, 0.9463], ["Si", 0.3545, 0.6509, 0.5586], ["Si", 0.278, 0.1968, 0.6027], ["O", 0.1591, 0.8841, 0.5952], ["Si", 0.4313, 0.0685, 0.7364], ["O", 0.9383, 0.682, 0.6964], ["O", 0.906, 0.4326, 0.911], ["O", 0.4738, 0.5645, 0.9097], ["Si", 0.3864, 0.8298, 0.5043], ["Hf", 0.9395, 0.0022, 0.5517], ["O", 0.4234, 0.7147, 0.7803], ["Si", 0.519, 0.6752, 0.6743], ["Si", 0.5806, 0.6975, 0.4897], ["O", 0.5607, 0.9564, 0.6396], ["Si", 0.1986, 0.3345, 0.6697], ["O", 0.5038, 0.708, 0.8505], ["O", 0.714, 0.3824, 0.7449], ["Si", 0.3366, 0.5239, 0.6982], ["O", 0.2011, 0.8008, 0.8471], ["O", 0.0469, 0.3183, 0.8635], ["O", 0.161, 0.9669, 0.7997], ["O", 0.7979, 0.69, 0.6367], ["Si", 0.945, 0.3399, 0.6769], ["O", 0.989, 0.8137, 0.5417], ["O", 0.0955, 0.4971, 0.9044], ["O", 0.4387, 0.5672, 0.5789], ["O", 0.4205, 0.0118, 0.6936], ["Hf", 0.5756, 0.4906, 0.565], ["Si", 0.239, 0.0046, 0.9132], ["O", 0.352, 0.9009, 0.6318], ["Hf", 0.6695, 0.1459, 0.9356], ["O", 0.8001, 0.3245, 0.5718], ["Si", 0.1335, 0.9113, 0.8413], ["Hf", 0.1511, 0.2949, 0.8213], ["O", 0.6076, 0.1685, 0.6396], ["O", 0.4156, 0.7678, 0.5456], ["O", 0.6444, 0.6545, 0.4514]]}, "structure_after_r2scan": {"lattice_angstrom": [[12.219, 0.0, 0.0], [0.0, 12.219, 0.0], [0.0, 0.0, 34.188]], "sites_fractional": [["In", 0.0679, 0.0302, 0.4479], ["In", 0.2523, 0.2683, 0.4421], ["In", 0.0058, 0.5469, 0.4547], ["In", 0.2162, 0.7209, 0.4453], ["In", 0.5074, 0.9951, 0.4421], ["In", 0.7374, 0.2092, 0.4461], ["In", 0.4983, 0.4939, 0.4531], ["In", 0.7642, 0.7504, 0.433], ["As", 0.1072, 0.3811, 0.4039], ["As", 0.3828, 0.1334, 0.4022], ["As", 0.1396, 0.8789, 0.3991], ["As", 0.375, 0.6187, 0.4038], ["As", 0.6253, 0.3657, 0.408], ["As", 0.8929, 0.1149, 0.4056], ["As", 0.627, 0.8774, 0.3964], ["As", 0.8888, 0.6166, 0.3961], ["In", 0.9999, 0.2501, 0.3579], ["In", 0.259, 0.0075, 0.3562], ["In", 0.0065, 0.7581, 0.3562], ["In", 0.2469, 0.495, 0.3596], ["In", 0.505, 0.2556, 0.357], ["In", 0.7588, 0.0055, 0.3571], ["In", 0.4946, 0.7436, 0.3581], ["In", 0.7455, 0.4928, 0.359], ["As", 0.125, 0.125, 0.3127], ["As", 0.375, 0.375, 0.3127], ["As", 0.125, 0.625, 0.3127], ["As", 0.375, 0.875, 0.3127], ["As", 0.625, 0.125, 0.3127], ["As", 0.875, 0.375, 0.3127], ["As", 0.625, 0.625, 0.3127], ["As", 0.875, 0.875, 0.3127], ["In", 0.0, 0.0, 0.268], ["In", 0.25, 0.25, 0.268], ["In", 0.0, 0.5, 0.268], ["In", 0.25, 0.75, 0.268], ["In", 0.5, 0.0, 0.268], ["In", 0.75, 0.25, 0.268], ["In", 0.5, 0.5, 0.268], ["In", 0.75, 0.75, 0.268], ["As", 0.125, 0.375, 0.2234], ["As", 0.375, 0.125, 0.2234], ["As", 0.125, 0.875, 0.2234], ["As", 0.375, 0.625, 0.2234], ["As", 0.625, 0.375, 0.2234], ["As", 0.875, 0.125, 0.2234], ["As", 0.625, 0.875, 0.2234], ["As", 0.875, 0.625, 0.2234], ["In", 0.0, 0.25, 0.1787], ["In", 0.25, 0.0, 0.1787], ["In", 0.0, 0.75, 0.1787], ["In", 0.25, 0.5, 0.1787], ["In", 0.5, 0.25, 0.1787], ["In", 0.75, 0.0, 0.1787], ["In", 0.5, 0.75, 0.1787], ["In", 0.75, 0.5, 0.1787], ["As", 0.125, 0.125, 0.134], ["As", 0.375, 0.375, 0.134], ["As", 0.125, 0.625, 0.134], ["As", 0.375, 0.875, 0.134], ["As", 0.625, 0.125, 0.134], ["As", 0.875, 0.375, 0.134], ["As", 0.625, 0.625, 0.134], ["As", 0.875, 0.875, 0.134], ["In", 0.9981, 0.0045, 0.0907], ["In", 0.2392, 0.2602, 0.0878], ["In", 0.0014, 0.498, 0.0885], ["In", 0.2539, 0.7464, 0.0911], ["In", 0.4943, 0.005, 0.0888], ["In", 0.7446, 0.2543, 0.0891], ["In", 0.4904, 0.507, 0.0892], ["In", 0.7465, 0.7526, 0.0909], ["As", 0.1082, 0.3681, 0.0387], ["As", 0.3585, 0.1235, 0.0423], ["As", 0.1298, 0.8762, 0.0498], ["As", 0.3633, 0.6248, 0.0412], ["As", 0.5998, 0.3683, 0.0448], ["As", 0.8798, 0.1344, 0.0469], ["As", 0.6162, 0.8704, 0.0464], ["As", 0.877, 0.6356, 0.0471], ["In", 0.979, 0.2357, 0.987], ["In", 0.2649, 0.9688, 0.0003], ["In", 0.9943, 0.7786, 0.0038], ["In", 0.2042, 0.5253, 0.9985], ["In", 0.4892, 0.2292, 0.9958], ["In", 0.7358, 0.0139, 0.0118], ["In", 0.501, 0.7427, 0.9992], ["In", 0.7428, 0.4975, 0.0156], ["Si", 0.4183, 0.9041, 0.6595], ["O", 0.6561, 0.0895, 0.8788], ["O", 0.2664, 0.2519, 0.6935], ["O", 0.3895, 0.2014, 0.6136], ["Si", 0.8045, 0.3875, 0.9409], ["O", 0.8281, 0.2355, 0.7853], ["O", 0.1806, 0.5519, 0.4601], ["O", 0.6659, 0.7714, 0.513], ["O", 0.2853, 0.5689, 0.875], ["O", 0.0401, 0.5554, 0.826], ["O", 0.5746, 0.5644, 0.791], ["O", 0.949, 0.1408, 0.5718], ["Si", 0.7644, 0.2559, 0.7439], ["O", 0.0355, 0.1801, 0.7858], ["O", 0.9599, 0.4666, 0.5029], ["O", 0.4068, 0.9504, 0.4898], ["O", 0.0488, 0.7222, 0.4697], ["Si", 0.7257, 0.2826, 0.5338], ["Si", 0.0432, 0.4535, 0.5393], ["O", 0.8909, 0.9529, 0.8979], ["O", 0.2105, 0.0768, 0.6167], ["Hf", 0.0117, 0.1029, 0.7152], ["Hf", 0.3153, 0.0851, 0.5185], ["Hf", 0.0832, 0.7197, 0.5801], ["O", 0.4675, 0.7472, 0.924], ["O", 0.7614, 0.0278, 0.9507], ["O", 0.577, 0.6162, 0.707], ["Si", 0.2367, 0.9547, 0.5984], ["Si", 0.9222, 0.5544, 0.7198], ["O", 0.5488, 0.3509, 0.6028], ["Si", 0.2831, 0.6925, 0.7619], ["O", 0.4201, 0.1913, 0.7357], ["O", 0.6502, 0.6564, 0.9021], ["Hf", 0.149, 0.6391, 0.8586], ["Si", 0.977, 0.8137, 0.493], ["O", 0.2017, 0.6203, 0.7906], ["Si", 0.8804, 0.942, 0.8514], ["O", 0.3156, 0.8975, 0.9029], ["O", 0.2422, 0.6845, 0.5826], ["Si", 0.8612, 0.9613, 0.647], ["O", 0.4664, 0.1382, 0.5201], ["O", 0.9643, 0.0992, 0.9514], ["Si", 0.5038, 0.2528, 0.6295], ["O", 0.3769, 0.4171, 0.7234], ["Hf", 0.6567, 0.5242, 0.7442], ["O", 0.6278, 0.1355, 0.9911], ["Si", 0.9105, 0.1306, 0.7917], ["Si", 0.6413, 0.0301, 0.7401], ["O", 0.7074, 0.955, 0.7709], ["O", 0.0114, 0.3514, 0.5675], ["O", 0.1346, 0.9797, 0.8756], ["O", 0.4048, 0.5714, 0.6664], ["O", 0.1652, 0.42, 0.5211], ["Si", 0.3442, 0.4972, 0.9092], ["O", 0.4784, 0.7609, 0.475], ["O", 0.6672, 0.1663, 0.5454], ["O", 0.4091, 0.8855, 0.9741], ["O", 0.2582, 0.2245, 0.8435], ["Si", 0.3887, 0.2908, 0.7072], ["O", 0.0488, 0.7101, 0.8972], ["Si", 0.6225, 0.0274, 0.6496], ["O", 0.5737, 0.6851, 0.6345], ["O", 0.6161, 0.77, 0.7929], ["O", 0.7706, 0.8778, 0.8376], ["O", 0.0633, 0.3152, 0.9432], ["Si", 0.519, 0.6549, 0.8938], ["Si", 0.7095, 0.6213, 0.9421], ["O", 0.6268, 0.0867, 0.4736], ["O", 0.9159, 0.2883, 0.633], ["O", 0.5655, 0.9389, 0.8328], ["O", 0.9173, 0.4519, 0.6883], ["O", 0.8577, 0.8494, 0.6723], ["O", 0.3125, 0.5839, 0.5175], ["O", 0.1241, 0.9931, 0.7235], ["O", 0.0616, 0.2843, 0.6877], ["O", 0.8877, 0.0647, 0.8314], ["O", 0.1545, 0.4054, 0.7875], ["O", 0.2797, 0.6154, 0.7235], ["O", 0.7436, 0.0076, 0.6322], ["Si", 0.8969, 0.729, 0.657], ["Si", 0.6657, 0.8852, 0.8086], ["O", 0.2533, 0.1961, 0.5545], ["O", 0.7518, 0.2795, 0.9234], ["Si", 0.5463, 0.0233, 0.8681], ["O", 0.5399, 0.5714, 0.509], ["O", 0.8073, 0.9378, 0.5402], ["O", 0.053, 0.5676, 0.5626], ["O", 0.0694, 0.6324, 0.979], ["O", 0.1635, 0.9446, 0.954], ["O", 0.3386, 0.4032, 0.4736], ["O", 0.1907, 0.2899, 0.6233], ["O", 0.5178, 0.0188, 0.756], ["Si", 0.0304, 0.3802, 0.905], ["O", 0.3026, 0.5306, 0.9521], ["O", 0.9829, 0.87, 0.8367], ["Si", 0.6849, 0.6868, 0.6088], ["Hf", 0.3573, 0.2089, 0.8899], ["O", 0.4754, 0.304, 0.6725], ["Si", 0.6939, 0.8702, 0.5447], ["O", 0.2681, 0.1047, 0.9199], ["Si", 0.9219, 0.2671, 0.5847], ["O", 0.8105, 0.5619, 0.745], ["O", 0.3067, 0.0193, 0.7612], ["O", 0.683, 0.1549, 0.7385], ["O", 0.4501, 0.108, 0.8593], ["Hf", 0.9876, 0.6043, 0.9303], ["O", 0.9041, 0.0551, 0.7527], ["O", 0.6335, 0.3754, 0.5263], ["O", 0.2612, 0.8019, 0.4938], ["O", 0.4422, 0.7858, 0.6809], ["O", 0.4974, 0.2103, 0.934], ["O", 0.8015, 0.2633, 0.4959], ["O", 0.6419, 0.6515, 0.9815], ["O", 0.6413, 0.9931, 0.6952], ["O", 0.8514, 0.3705, 0.9849], ["Si", 0.4263, 0.8751, 0.9264], ["Si", 0.5207, 0.6811, 0.8031], ["O", 0.234, 0.8128, 0.752], ["O", 0.9265, 0.9287, 0.6087], ["O", 0.8655, 0.2522, 0.7098], ["O", 0.3064, 0.9738, 0.5585], ["Si", 0.2497, 0.4885, 0.4945], ["O", 0.2019, 0.1214, 0.4738], ["O", 0.5211, 0.9546, 0.9095], ["O", 0.836, 0.6561, 0.9428], ["O", 0.8623, 0.8278, 0.4713], ["O", 0.9318, 0.0522, 0.6711], ["Si", 0.1019, 0.5268, 0.7859], ["O", 0.0245, 0.9441, 0.4981], ["Si", 0.5892, 0.0874, 0.5208], ["O", 0.6912, 0.8035, 0.5859], ["O", 0.678, 0.5809, 0.5807], ["Si", 0.2005, 0.9415, 0.758], ["O", 0.3407, 0.3673, 0.9023], ["O", 0.9045, 0.8935, 0.9747], ["O", 0.0016, 0.722, 0.6287], ["O", 0.5978, 0.9629, 0.5384], ["O", 0.029, 0.5384, 0.747], ["O", 0.7132, 0.4847, 0.9465], ["O", 0.2148, 0.4532, 0.6754], ["Si", 0.8914, 0.993, 0.943], ["Si", 0.3484, 0.6471, 0.5583], ["Si", 0.2615, 0.1928, 0.6014], ["O", 0.1248, 0.8953, 0.5844], ["Si", 0.4076, 0.0578, 0.7349], ["O", 0.9338, 0.6652, 0.6961], ["O", 0.9035, 0.4372, 0.9133], ["O", 0.4737, 0.5373, 0.9064], ["Si", 0.3873, 0.8215, 0.5036], ["Hf", 0.9562, 0.9789, 0.5575], ["O", 0.4052, 0.7016, 0.7802], ["Si", 0.4991, 0.6661, 0.6724], ["Si", 0.5833, 0.6881, 0.4905], ["O", 0.5256, 0.9454, 0.635], ["Si", 0.1825, 0.325, 0.6684], ["O", 0.4953, 0.6889, 0.8495], ["O", 0.6939, 0.3662, 0.7405], ["Si", 0.3198, 0.515, 0.6966], ["O", 0.1858, 0.7885, 0.8409], ["O", 0.034, 0.3168, 0.8641], ["O", 0.1384, 0.9606, 0.7988], ["O", 0.7903, 0.6724, 0.6371], ["Si", 0.9328, 0.3256, 0.6771], ["O", 0.9782, 0.7891, 0.5401], ["O", 0.092, 0.4984, 0.903], ["O", 0.4293, 0.5608, 0.579], ["O", 0.3953, 0.0004, 0.6921], ["Hf", 0.5646, 0.4783, 0.5652], ["Si", 0.2153, 0.9838, 0.913], ["O", 0.3124, 0.8927, 0.6312], ["Hf", 0.6572, 0.1522, 0.9315], ["O", 0.8023, 0.3091, 0.5712], ["Si", 0.1128, 0.8966, 0.8391], ["Hf", 0.1279, 0.2771, 0.8205], ["O", 0.5882, 0.1522, 0.6391], ["O", 0.4142, 0.7609, 0.5453], ["O", 0.643, 0.6417, 0.4515]]}, "definitions": "The barrier for holes is the channel's valence edge less the insulator's, and that for electrons is the insulator's conduction edge less the channel's. By our own rule, the glass's valence edge passes over one filled level for every 20 anions, which in oxides usually puts it 0.2 to 0.7 eV under the highest, and with nitrogen can put it further. Its conduction edge passes over up to as many empty levels that are spread over fewer than ten atoms.", "run_times": ["r²SCAN and HSE06 on the channel's crystal in our DFT code (8 atoms): 52 s on 16 vCPUs (AMD EPYC).", "melt, quench and vibrations of the glass with PET-MAD, 6 runs (105 atoms): 878 to 936 s each on 4 vCPUs (Intel Xeon).", "r²SCAN relaxation of the glass in our DFT code, 6 runs (105 atoms): 92 to 231 s each on 16 vCPUs (AMD EPYC, Intel Xeon).", "levels of the glass in our DFT code, once with HSE06 and twice with dielectric-dependent PBE0, 6 runs (105 atoms): 227 to 608 s each on 16 vCPUs (AMD EPYC, Intel Xeon).", "melt and quench of the insulator on the channel with PET-MAD, 10 runs (265 atoms): 1,218 to 4,780 s each on 16 vCPUs (AMD EPYC).", "r²SCAN relaxation of the stack in our DFT code, 10 runs (265 atoms): 267 to 689 s each on 16 vCPUs (AMD EPYC, Intel Xeon)."]}